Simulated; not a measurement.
{"formula": "NaLiGa2Se4", "space_group": "I-4", "property": "refractive index and optical absorption", "method": {"name": "r²SCAN+rVV10 by independent particles, moved to HSE06's gap, without excitons, local fields, phonons or spin–orbit coupling", "program": "dft", "known_error": "In our tests on 54 crystals with direct gaps over 1.2 eV, it missed the refractive index measured below the gap by 3% on average, while Abbe numbers were about a quarter too high, and absorption near the edge was often only half the measured."}, "notes": ["The onsets share the error of HSE06's gap. In our tests on 150 semiconductors to which it gave 1 to 4 eV, HSE06 missed the measured gap by 0.3 eV on average, and was up to about 1 eV too narrow in ionic ones.", "The remaining notes are on the crystal's structure and ground state.", "The gap in r²SCAN+rVV10 is typically 20 to 30% too narrow, by our tests."], "caution": "Some of these results are doubtful; see the notes after them.", "values": {"refractive_index_at_long_wavelengths": 2.29, "electronic_permittivity": 5.25, "refractive_index_at_589_nm": 2.42, "refractive_index_at_589_nm_by_polarisation": {"across c": 2.43, "along c": 2.41}, "birefringence_at_long_wavelengths": 0.034, "birefringence_at_589_nm": 0.022, "abbe_number": 13, "onset_of_direct_absorption_at_1_per_μm_eV": 3.17, "onset_above_band_gap_eV": 0.1, "onset_of_direct_absorption_at_10_per_μm_eV": 3.81, "direct_absorption_at_589_nm_per_μm": 0, "efficiency_of_an_ideal_solar_cell_0.5_μm_thick_by_direct_absorption_percent": 3.0}, "structure": {"cell": {"a": 6.268, "c": 10.072}, "sites": [["Na", "2a", 0, 0, 0], ["Li", "2c", 0, 0.5, 0.25], ["Ga", "2b", 0, 0, 0.5], ["Ga", "2d", 0, 0.5, 0.75], ["Se", "8g", 0.2101, 0.2378, 0.6328]], "relaxed_in": "r²SCAN+rVV10", "starting_structure": "a calculated one from the Open Quantum Materials Database"}, "ground_state": {"method": "r²SCAN+rVV10", "program": "dft", "energy_above_hull_meV_per_atom": 25, "magnetic_order": "none"}, "notes_on_the_results": {"notes": ["Every transition is moved up by 0.49 eV, which makes the least direct gap 3.07 eV, as in HSE06. That is also its band gap.", "The transition across r²SCAN+rVV10's least direct gap, at Γ, is allowed: its Kane energy 2|p|²/m is 3.21 eV, as a mean over polarisations (0.00 across c and 9.6 along c).", "Some polarisation reaches 1 per μm at 3.08 eV, and at 3.38 eV all of them do, a spread of 0.30 eV. By axis, it is first reached at 3.38 eV across c and 3.08 eV along c.", "Up to 10 eV, the mean ε₂, smoothed by 0.1 eV, has peaks of 8.7 at 5.9 eV and 8.1 at 6.8 eV.", "Sunlight (AM1.5G) offers 1.5 mA/cm² above the band gap of 3.07 eV, of which a film 500 nm thick on a mirror, with no reflection at its front, absorbs 1.2. With only the radiative loss of a perfect absorber with that gap, a film's efficiency would be 3.0%.", "Spin–orbit coupling, which is left out, narrows the band gap by 0.06 eV, and may move the onsets by as much."]}, "run_times": {"this_property": ["HSE06 single point with band energies (8 atoms, 4×4×4 k-mesh, bands at 1 k-point): 19 s on 16 vCPUs (AMD EPYC).", "r²SCAN+rVV10 single point with independent-particle optics (8 atoms, 5×5×5 k-mesh, 88 bands, k·p interpolation between the k-points): 23 s on 4 vCPUs (AMD EPYC).", "r²SCAN+rVV10 single point with independent-particle optics (8 atoms, 5×5×5 k-mesh, 1 k-point for the optics, 17 empty bands): 49 s on 4 vCPUs (Intel Xeon).", "Together these used 9.9 vCPU-minutes."]}}